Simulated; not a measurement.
{"formula": "HoCuS2", "space_group": "Pnma", "property": "point defect", "of": {"defect": "Ce on Ho's site"}, "method": {"name": "r²SCAN supercell at one k-point, searched from several starting structures in PBEsol, corrected for its size, and set against HSE06's band edges", "program": "VASP 6.6.1, with our DFT code for the band edges and the permittivity, and pydefect 0.10.1 for the correction", "known_error": "Levels of a 4f shell weren't checked against measurement, but in r²SCAN Eu's lay 1.1 and 2.9 eV nearer the valence band, in two crystals, than an empirical model of spectra puts them; formation energies were 0.5 eV off for Schottky and Frenkel pairs, nearly all in halides, and a like calculation of neutral oxygen vacancies was 0.8 eV off."}, "notes": ["Charges from +1 to −3 were calculated, in a supercell of 64 atoms whose images lie 10.0 Å apart. There, at one mean-value k-point, away from Γ, VASP relaxed 22 defect structures with PBEsol, and then, with r²SCAN, the best at each charge that the defect held. A relaxation stops, often at its first step in the second functional, once it is predicted to gain under 4 meV more in the first or 8 meV in the second, and that gain is counted. One that runs out of steps may have up to 50 meV left. The size correction (after Kumagai and Oba) uses a static permittivity of 13.4 to 16.3 by axis.", "Only the nearest neighbours are listed, so longer bonds may be left out.", "The remaining notes are on the crystal's structure and ground state.", "Ho is calculated as trivalent, with its 4f electrons held in the core, so their moment and levels are left out. Its PAW file is pslibrary's, regenerated with an added f projector that was set by agreement with VASP.", "r²SCAN puts Cu's and Ag's filled d levels too high, so such a compound's gap is typically 0.6 to 1.1 eV too narrow, and can close."], "caution": "Some of these results are doubtful; see the notes after them.", "structure": {"cell": {"a": 13.345, "b": 3.925, "c": 6.225}, "sites": [["Ho", "4c", 0.1342, 0.25, 0.0009], ["Cu", "4c", 0.4562, 0.25, 0.1225], ["S", "4c", 0.2965, 0.25, 0.258], ["S", "4c", 0.4606, 0.25, 0.7452]], "relaxed_in": "r²SCAN", "starting_structure": "a measured one from the Crystallography Open Database"}, "values": {"stable_charges": null, "transition_levels": null, "formation_energy_with_fermi_level_at_valence_band_top_eV": null, "formation_energy_with_fermi_level_in_mid_gap_eV": null}, "ground_state": {"method": "r²SCAN", "program": "our DFT code", "energy_above_hull_meV_per_atom": 0, "magnetic_order_without_4f_moments": "none"}, "notes_on_the_results": {"notes": ["The band edges are HSE06's, by our DFT code, 2.6 eV apart. Aligned by the mean electrostatic potential, HSE06's valence-band top lies 0.63 eV below r²SCAN's, and its conduction-band bottom 0.09 eV above r²SCAN's, whose gap is 1.90 eV with the supercell's settings. The 4f electrons of Ho are held in the core, so any band edge, level or trapping that they would bring is left out. Unless it is said below, a deep level stays put while those edges move, so its depth changes by that edge's shift.", "The defect's levels aren't settled, since at a charge of 0, −2 and −3 a run didn't finish or didn't settle.", "The study goes on without counting those runs of the defect, so none of the numbers below is settled. As the Fermi level rises through the gap, the defect's charge goes from +1 to 0. (+1/0) lies 0.86 eV above the valence-band top and 1.77 eV below the conduction-band bottom: its electron traps itself on a single Ce (one with 6 S neighbours). That comes from the closed shell's own orbital, counted from the band edge, which avoids the self-interaction that spreads such a carrier. This level moves with that edge, so HSE06's shift is no part of its depth. A missing state could only deepen the donor level.", "At a charge of +1, it has 6 S at 2.69 to 2.81 Å, where Ho had 6 S at 2.64 to 2.79 Å. At a charge of 0 the defect has the trapped electron. 99% of its orbital is on one Ce. The Ce's 6 bonds to S, of 2.69 to 2.81 Å, lengthen by 0.02 Å.", "Formation energy, not settled: 0.20 eV with the Fermi level in mid-gap (−0.65 eV at the valence-band top and 0.20 eV at the conduction-band bottom), under the conditions of growth that favour the defect most, with chemical potentials, counted from the elements at 0 K, of −4.93 eV for Ce and −4.79 eV for Ho, in equilibrium with solid CeCuS₂ from Alexandria. Where the energy is below zero, the defect would form until it had moved the Fermi level.", "At a charge of 0 the defect can capture a hole from the valence-band top, which frees 0.86 eV. Its luminescence isn't settled, since its levels aren't, so these numbers are only for information. The atoms then move, by 1.0 amu^½ Å in mass-weighted distance, and give 0.22 eV to phonons, so the emission peaks at 0.64 eV. Of that relaxation, 0.09 eV is the correction for the cell's size, mostly for the ions' polarisation beyond it. The motion and its forces are only those within the cell. By the forces that set off that motion, the phonons' mean energy is 24 meV, and so the Huang–Rhys factor is 9.2. That makes the band 0.17 eV wide at half its height in the cold, and 0.26 eV at 300 K. The two states' parabolas cross 0.48 eV up, which is the classical barrier to capture without light. Any error in HSE06's gap passes into these energies.", "At a charge of +1, 0, −2 and −3 at least one starting structure didn't settle, or rearranged the whole cell, and is left out. Where Ce has a partly filled d or f shell, its levels are less sure, since r²SCAN misplaces such a shell. Spin–orbit coupling is left out, though it is strong in the f shell of Ce."]}, "run_times": {"this_property": ["Our DFT code, r²SCAN single point (16 atoms, 30 k-points): 13 s on 4 vCPUs (AMD EPYC).", "Our DFT code, HSE06 single point with band energies (16 atoms, 30 k-points, bands at 4 k-points): 3.0 min on 16 vCPUs (AMD EPYC).", "Our DFT code, r²SCAN single point with band energies (16 atoms, 64 k-points, bands at 4 k-points): 20 s on 4 vCPUs (AMD EPYC).", "Our DFT code, r²SCAN DFPT Γ-point phonons, permittivity and Born charges with their ground state (16 atoms, 48 k-points, 384-point k-mesh for the field's response in a reduced basis): 8.2 min on 16 vCPUs (AMD EPYC).", "pydefect, finite-size charge corrections, 27 runs: 2 to 4 s each on 4 vCPUs, summing to 61 s.", "Its runs, timed or not, include those on the perfect crystal, and any on an element, but not those behind its hull of competing phases."]}}